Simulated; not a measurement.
{"formula": "ZrO2", "space_group": "P2_1/c", "property": "core-level shift in X-ray photoemission", "of": {"line": "O 1s", "reference": "IrO₂, in space group 136"}, "method": {"name": "r²SCAN without spin–orbit coupling, with a core electron taken out of one atom in a supercell of 48 atoms, and the valence electrons relaxed (ΔSCF). Our own script subtracts the reference crystal's result", "program": "VASP 6.6.1, with our DFT code and pydefect 0.10.1 for a charged supercell's images", "known_error": "In our tests on 16 lines of oxides with a gap, 11 shifts were 0.4 to 1.5 eV above the measured ones, by 1.1 on average, and the others, which were Ti's and those of the narrow-gap Bi₂O₂Se, were up to 0.8 below them."}, "notes": ["The hole leaves the supercell charged. The screening part includes a correction of +0.52 eV for its periodic images, with the electrons' permittivity of 4.6 to 5.0 that our DFT code gives in r²SCAN.", "Counted from the valence band's top, as the known error's measurements of such crystals are too, a shift tells as much of that top as of the atom's charge. Counted from the Fermi level, as most spectra are, the line would lie higher by up to that top's real distance from the conduction band. The top is r²SCAN's, whose error differs between kinds of state, so a small shift between two crystals with unlike tops may be the functional's.", "The sites of O are numbered as the structure lists them, and a value without a site is the mean over its atoms.", "A positive shift is a higher binding energy than the reference's. The initial-state part is from the level's depth in the ground state, and the screening part is positive where the hole is screened less well than in the reference. Satellites, vibrations and surfaces are left out.", "The level's depth is from the crystal's own cell, and the screening part from two runs of the supercell with the same settings, with the hole and without. There the hole's atom is a species of its own, and the others may have softer PAW files.", "The reference was calculated at its measured structure.", "The remaining notes are on the crystal's structure and ground state.", "The gap in r²SCAN is typically 20 to 30% too narrow, by our tests."], "values": {"binding_energy_from_the_valence_band_top_eV": 527.89, "binding_energy_shift_eV": -2.11, "initial_state_part_eV": -3.6, "screening_part_eV": 1.48, "binding_energy_from_the_valence_band_top_by_site_eV": {"O1": 528.11, "O2": 527.66}, "binding_energy_shift_by_site_eV": {"O1": -1.89, "O2": -2.34}, "initial_state_part_by_site_eV": {"O1": -3.38, "O2": -3.81}, "screening_part_by_site_eV": {"O1": 1.49, "O2": 1.47}, "counted_from": "the valence band's top", "reference_counted_from": "the Fermi level"}, "structure": {"cell": {"a": 5.154, "b": 5.225, "c": 5.332, "beta": 99.41}, "sites": [["Zr", "4e", 0.2239, 0.0422, 0.2903], ["O", "4e", 0.0503, 0.7427, 0.5222], ["O", "4e", 0.4313, 0.1674, 0.6551]], "relaxed_in": "r²SCAN", "starting_structure": "a measured one from the Crystallography Open Database"}, "ground_state": {"method": "r²SCAN", "program": "our DFT code", "energy_above_hull_meV_per_atom": 0, "magnetic_order": "none"}, "run_times": {"this_property": ["Our DFT code, r²SCAN DFPT permittivity and Born charges with their ground state (12 atoms, 72 k-points, further k-points of its own for the field's response): 9 s on 16 vCPUs (Intel Xeon).", "pydefect, image-charge correction: 2 s on 4 vCPUs (Intel Xeon).", "Its runs, timed or not, include those on its reference."]}}